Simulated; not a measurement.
{"material": "amorphous Ge₈As₇Se₇₈S₇", "family": "selector and phase-change alloys", "design": {"base": "Se", "second": "S", "second_percent": 7, "third": "Ge", "third_percent": 8, "fourth": "As", "fourth_percent": 7}, "nominal_atomic_percent": {"As": 7.0, "Ge": 8.0, "S": 7.0, "Se": 78.0}, "method": "One cell of this glass, which learned potentials quenched from the melt and DFT then relaxed. One cell's values scatter about the glass's. The melts were cooled under a load, which was chosen to bring six trial glasses near their measured densities. So fast a quench leaves more disorder than a real glass has, and the composition may really crystallise or unmix. VASP then calculated the cells in r²SCAN+rVV10 at one k-point, without spin. A cell counts as relaxed if no force is over 0.15 eV/Å. A learned potential proposes how the ions follow a strain or a field, and directions in which it slides are pinned. That can leave one cell's modulus a fifth too high. The moduli are Voigt's averages, an upper bound. Neighbours are counted within 0.4 Å of the sum of their covalent radii but not across four-membered rings, and their means are over the atoms. The mean bond length averages each kind of bond's median. The formation energy is from the elements' crystals and molecules, whose runs had their own cutoff and k-meshes, with no correction. The electrons' responses are plain r²SCAN's. The spectrum is of independent electrons on a finer mesh, with the empty bands raised by HSE06's shift. Tauc's line is fitted where α is 100,000 to 400,000 per cm. The index is at 1550 nm, from that spectrum alone. The index leaves out the defects' absorption, below the Tauc gap or under 0.25 eV in r²SCAN. A nearly gapless cell's index can be a fifth from the others'.", "check_against_measurements": {"summary": "Against measurements on chalcogenide films and glasses, this method's mean error, and its root-mean-square error in a change, were: density 3% low and 4% (32 cases, and 1 with no value); Young's modulus 14% low and 20% (32 cases); index 7% high and 11% (18 cases); dielectric constant κ 4% high and 24% (8 cases, and 2 with no value); Tauc gap 22% low and 29% (27 cases). Over amorphous materials of all sorts, they were 1% high and 2% for 50 bond lengths, and 1% high and 13% for 53 coordination numbers. Between like materials the Tauc gap did no better than predicting no change. There were too few cases to judge dielectric constant κ. No formation energy or thermal conductivity was compared.", "properties": {"density": {"bar": "met", "least_change_taken_as_resolved": "10%"}, "Young's modulus": {"bar": "missed, with an error in a change of 20%, against a bar of 13% and 44% for predicting no change", "least_change_taken_as_resolved": "22%"}, "refractive index": {"bar": "missed, with an error in a change of 11%, against a bar of 3.5% and 22% for predicting no change", "least_change_taken_as_resolved": "13%"}, "mean bond length": {"bar": "missed, with an error in a change of 2.7% among films, against a bar of 2% and 22% for predicting no change", "least_change_taken_as_resolved": "4%"}, "mean coordination number": {"bar": "missed, with an error in a change of 13% (15% among films), against a bar of 10% and 69% for predicting no change", "least_change_taken_as_resolved": "17%"}}, "failed": {"Tauc gap, between like materials": "an error in a change of 29%, against a bar of 9% and 24% for predicting no change"}}, "atoms_in_the_cell": {"As": 8, "Ge": 8, "S": 7, "Se": 80}, "density_g_per_cm3": 4.07, "youngs_modulus_gpa": 11.844, "mean_coordination": 2.233, "mean_bond_length_angstrom": 2.363, "formation_energy_ev_per_atom": 0.0, "bulk_modulus_gpa": 10.57, "shear_modulus_gpa": 4.509, "failures": [], "structure_from_the_learned_potential": {"cubic_cell_side_angstrom": 14.678, "positions_angstrom": {"As": [[8.184, 9.423, 10.323], [12.545, 5.689, 10.418], [4.645, 13.332, 2.683], [5.246, 3.924, 12.65], [5.983, 1.869, 3.095], [9.645, 2.676, 0.192], [13.533, 2.506, 11.942], [11.735, 3.806, 7.188]], "Ge": [[3.494, 10.061, 13.387], [10.857, 10.503, 1.63], [3.247, 7.465, 0.167], [3.764, 14.106, 8.557], [7.462, 11.249, 1.62], [8.202, 4.115, 7.121], [7.182, 13.579, 7.786], [11.843, 11.097, 9.426]], "S": [[3.068, 7.98, 12.68], [3.23, 7.278, 8.838], [5.338, 5.806, 11.335], [6.543, 8.271, 0.293], [4.285, 0.767, 2.053], [8.113, 2.609, 11.586], [0.073, 0.532, 3.152]], "Se": [[4.496, 9.711, 4.125], [6.169, 4.6, 8.214], [10.865, 0.205, 11.217], [1.611, 5.966, 0.992], [11.151, 14.123, 4.534], [5.981, 2.204, 11.126], [1.129, 8.402, 4.28], [14.255, 9.981, 3.442], [5.613, 10.867, 12.606], [13.988, 14.223, 9.458], [1.147, 14.37, 1.421], [7.153, 5.735, 10.143], [6.06, 10.052, 5.814], [8.513, 7.504, 6.799], [8.001, 0.547, 2.872], [1.373, 1.921, 4.278], [5.794, 12.588, 0.629], [0.97, 14.658, 11.051], [3.289, 4.46, 1.689], [12.223, 8.952, 8.388], [0.682, 4.013, 3.507], [11.641, 14.112, 2.293], [12.011, 8.47, 1.127], [9.938, 4.124, 8.776], [3.709, 10.756, 8.997], [10.715, 12.705, 8.064], [8.282, 1.948, 6.145], [9.815, 10.249, 3.765], [5.724, 13.196, 9.617], [2.133, 11.762, 12.5], [8.293, 0.929, 8.285], [8.692, 11.759, 7.341], [2.685, 1.095, 9.877], [14.08, 11.883, 9.159], [8.199, 4.196, 1.431], [12.357, 0.679, 12.996], [0.072, 6.23, 11.277], [14.608, 3.127, 14.044], [10.239, 6.946, 12.775], [13.563, 4.344, 8.713], [2.474, 12.331, 7.666], [2.21, 4.456, 6.89], [13.429, 10.97, 5.38], [5.803, 9.402, 10.725], [11.694, 9.581, 6.187], [6.268, 8.081, 7.115], [11.759, 4.096, 12.102], [8.728, 0.51, 12.122], [4.497, 0.75, 6.715], [8.488, 12.199, 3.557], [8.564, 5.66, 5.344], [5.868, 13.752, 5.809], [3.075, 9.657, 1.015], [13.928, 7.477, 13.07], [2.138, 9.052, 9.505], [4.284, 5.402, 3.698], [8.129, 7.859, 12.198], [13.939, 5.041, 5.101], [13.011, 0.456, 5.752], [11.514, 2.623, 1.731], [6.852, 9.048, 2.364], [2.092, 2.383, 13.669], [9.187, 11.006, 0.016], [2.923, 3.957, 12.062], [11.844, 1.38, 7.519], [5.362, 6.463, 0.7], [2.216, 6.754, 6.892], [10.298, 7.025, 0.428], [6.193, 3.09, 1.046], [13.815, 9.613, 11.991], [10.827, 3.636, 3.738], [12.655, 12.048, 1.615], [4.109, 3.919, 5.446], [10.966, 10.783, 11.64], [8.504, 0.581, 0.559], [8.752, 11.559, 11.23], [2.361, 12.596, 2.38], [12.103, 5.594, 3.768], [0.049, 11.222, 13.42], [2.478, 9.867, 5.475]]}}, "structure_relaxed_by_dft": {"cubic_cell_side_angstrom": 14.66, "positions_angstrom": {"As": [[8.18, 9.332, 10.356], [12.547, 5.645, 10.446], [4.622, 13.267, 2.709], [5.37, 3.872, 12.599], [6.041, 1.862, 3.149], [9.589, 2.655, 0.123], [13.573, 2.49, 12.048], [11.663, 3.821, 7.176]], "Ge": [[3.528, 10.043, 13.386], [10.878, 10.501, 1.568], [3.257, 7.447, 0.196], [3.844, 14.071, 8.543], [7.453, 11.203, 1.662], [8.158, 4.238, 7.018], [7.262, 13.672, 7.699], [11.811, 11.126, 9.483]], "S": [[3.102, 7.958, 12.679], [3.206, 7.239, 8.8], [5.276, 5.753, 11.266], [6.575, 8.234, 0.348], [4.238, 0.756, 2.244], [8.165, 2.545, 11.464], [0.012, 0.515, 3.132]], "Se": [[4.438, 9.758, 4.157], [6.099, 4.702, 8.068], [10.903, 0.066, 11.334], [1.581, 5.966, 0.971], [11.155, 14.021, 4.537], [6.041, 2.195, 10.993], [1.198, 8.382, 4.204], [14.285, 10.012, 3.477], [5.624, 10.901, 12.557], [14.008, 14.114, 9.367], [1.112, 14.39, 1.385], [7.066, 5.759, 10.043], [6.051, 10.195, 5.786], [8.467, 7.611, 6.765], [8.052, 0.54, 2.853], [1.307, 1.952, 4.213], [5.798, 12.568, 0.66], [0.983, 14.594, 10.994], [3.234, 4.443, 1.701], [11.988, 9.008, 8.394], [0.661, 4.05, 3.443], [11.576, 14.1, 2.267], [12.027, 8.453, 1.127], [9.856, 4.279, 8.722], [3.769, 10.692, 8.913], [10.731, 12.895, 8.277], [8.286, 2.053, 6.068], [9.867, 10.176, 3.708], [5.837, 13.135, 9.536], [2.166, 11.7, 12.413], [8.25, 1.102, 8.242], [8.876, 11.966, 7.167], [2.693, 1.064, 9.848], [14.106, 11.758, 9.188], [8.117, 4.182, 1.334], [12.391, 0.652, 13.085], [0.117, 6.232, 11.233], [0.029, 2.992, 14.169], [10.099, 6.803, 12.895], [13.488, 4.231, 8.762], [2.515, 12.337, 7.655], [2.135, 4.399, 6.885], [13.529, 10.964, 5.455], [5.785, 9.371, 10.724], [11.601, 9.779, 6.187], [6.239, 8.23, 7.089], [11.812, 4.099, 12.201], [8.746, 0.449, 12.131], [4.479, 0.769, 6.686], [8.494, 12.109, 3.605], [8.507, 5.81, 5.254], [5.913, 13.825, 5.739], [3.104, 9.653, 1.038], [13.957, 7.448, 13.051], [2.215, 9.013, 9.564], [4.2, 5.427, 3.705], [8.064, 7.812, 12.264], [13.844, 5.007, 5.03], [12.974, 0.457, 5.734], [11.462, 2.586, 1.689], [6.798, 9.025, 2.435], [2.191, 2.244, 13.741], [9.155, 10.977, 0.007], [2.997, 3.914, 12.211], [11.8, 1.387, 7.501], [5.368, 6.423, 0.714], [2.082, 6.691, 6.89], [10.23, 7.042, 0.548], [6.135, 3.003, 1.042], [13.816, 9.573, 11.953], [10.756, 3.545, 3.702], [12.642, 12.085, 1.532], [4.053, 3.916, 5.429], [10.924, 10.729, 11.683], [8.465, 0.533, 0.534], [8.723, 11.51, 11.181], [2.317, 12.58, 2.249], [11.988, 5.55, 3.729], [0.073, 11.191, 13.355], [2.437, 9.777, 5.581]]}}, "run_times": ["melt and quench on a learned NEP in LAMMPS, and an anneal on PET-MAD-S 1.6, 6 runs (97 to 103 atoms): 740 to 1,016 s each on 4 vCPUs (AMD EPYC).", "r²SCAN+rVV10 relaxation in VASP, 6 runs (97 to 103 atoms): 473 to 5,413 s each on 16 vCPUs (AMD EPYC, Intel Xeon).", "r²SCAN response to a field in VASP, with no result: 222 s on 16 vCPUs (AMD EPYC).", "r²SCAN+rVV10 elastic constants in VASP, 5 runs (97 to 103 atoms): 658 to 1,374 s each on 16 vCPUs (AMD EPYC).", "HSE06 levels in VASP, 4 runs (97 to 103 atoms): 169 to 237 s each on 16 vCPUs (AMD EPYC, Intel Xeon).", "r²SCAN optical spectrum in VASP, 4 runs (97 to 103 atoms): 422 to 733 s each on 16 vCPUs (AMD EPYC, Intel Xeon).", "r²SCAN response to a field in VASP, 3 runs (97 to 103 atoms): 1,691 to 2,890 s each on 16 vCPUs (AMD EPYC, Intel Xeon).", "r²SCAN+rVV10 force constants in VASP, 3 runs (97 to 103 atoms): 770 to 1,030 s each on 16 vCPUs (AMD EPYC, Intel Xeon).", "r²SCAN+rVV10 elastic constants in VASP, with no result: 1,188 s on 16 vCPUs (AMD EPYC)."]}